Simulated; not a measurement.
{"formula": "ZrCu", "space_group": "Cm", "property": "magnetic ground state among collinear orders", "method": {"name": "r²SCAN", "program": "dft", "known_error": "On metals with no moment on V to Ni or in an f shell in our tests, it told rightly whether a magnet has a net moment or is an antiferromagnet in 4 of 7, gave moments to 7 of 18 that have no magnetic order, and made weak magnets' moments several times too large."}, "notes": ["The moments are spins alone, and a site's is that within a sphere whose radius is about 0.4 of its atom's shortest bond.", "A label such as Zr1 counts that element's sites, in the structure's order.", "The polarisation is averaged over about 0.1 eV."], "caution": "Some of these results are doubtful; see the notes after them.", "structure": {"cell": {"a": 6.576, "b": 8.227, "c": 5.266, "beta": 102.91}, "sites": [["Zr", "2a", 0, 0, 0], ["Zr", "2a", 0.4975, 0, 0.0308], ["Zr", "4b", 0.1342, 0.2785, 0.6104], ["Cu", "2a", 0.3053, 0, 0.4727], ["Cu", "2a", 0.8922, 0, 0.4579], ["Cu", "4b", 0.2866, 0.2505, 0.1701]], "relaxed_in": "r²SCAN", "starting_structure": "a calculated one from the Materials Project"}, "values": {"magnetic_order": "ferromagnetic", "kind_of_order_is_decided_in_this_method": false, "net_moment_μB_per_formula_unit": 0.09, "magnetisation_T": 0.029, "site_moments_μB": {"Zr1": 0.05, "Zr2": 0.05}, "spin_polarisation_at_fermi_level_percent": 11}, "ground_state": {"method": "r²SCAN", "program": "dft", "energy_above_hull_meV_per_atom": 21}, "notes_on_the_results": {"notes": ["The magnetic order is undecided, since the lowest states are too close to rank with confidence. The values are for one of them. DFT often gives a metal weak moments that the real one lacks, so this one's may not be real.", "This is the lowest state found from eight collinear starts. With the full k-points, and relaxed only where that promised a gain, the best other state, which has no moments, lies 0.5 meV per magnetic atom higher. Most of the moment lies outside the spheres of the atoms that count as magnetic, so these energies aren't couplings between those atoms' spins. The atoms that count as magnetic here are half of the Zr."]}}